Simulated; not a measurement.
{"formula": "MnGaGe", "space_group": "P4/nmm", "property": "core-level shift in X-ray photoemission", "of": {"line": "Ge 3d", "reference": "germanium, in space group 227"}, "method": {"name": "r²SCAN without spin–orbit coupling, with a core electron lifted to the Fermi level on one atom in a supercell of 24 atoms, and the valence electrons relaxed (ΔSCF). Our own script subtracts the reference crystal's result", "program": "VASP 6.6.1, with our DFT code and pydefect 0.10.1 for a charged supercell's images", "known_error": "Our only tests on magnets were ten lines of Fe, Co, Ni, NiO, Co₃Sn₂S₂, CuBi₂O₄ and VN (to which r²SCAN gives moments), of which divalent Cu's lay 1.5 eV below the measured one, and the others from 0.7 below to 0.4 above, while in ionic oxides without moments most lines were about 1 eV too high."}, "notes": ["The reference is counted from its valence band's top, so the shift is higher than it would be from its Fermi level, by up to its gap. The reference's hole is corrected for its periodic images, and that is subtracted with it.", "A positive shift is a higher binding energy than the reference's. The initial-state part is from the level's depth in the ground state, and the screening part is positive where the hole is screened less well than in the reference. Satellites, vibrations and surfaces are left out.", "The level's depth is from the crystal's own cell, and the screening part from two runs of the supercell with the same settings, with the hole and without. There the hole's atom is a species of its own, and the others may have softer PAW files.", "The reference was calculated at its measured structure.", "The remaining notes are on the crystal's structure and ground state.", "r²SCAN can give a metal moments that are too large, or that the real one lacks, and can choose the wrong order.", "r²SCAN's large moments on Mn made several metals' volumes over 5% too large in our tests."], "structure": {"origin_choice": 2, "cell": {"a": 4.055, "c": 5.904}, "sites": [["Mn", "2a", 0.75, 0.25, 0], ["Ga", "2c", 0.25, 0.25, 0.2995], ["Ge", "2c", 0.25, 0.25, 0.7227]], "relaxed_in": "r²SCAN", "starting_structure": "a calculated one from the Materials Project"}, "values": {"binding_energy_from_the_fermi_level_eV": 28.79, "binding_energy_shift_eV": -0.57, "initial_state_part_eV": -0.23, "screening_part_eV": -0.34, "counted_from": "the Fermi level", "reference_counted_from": "the valence band's top"}, "ground_state": {"method": "r²SCAN", "program": "our DFT code", "energy_above_hull_meV_per_atom": 41, "magnetic_order": "antiferromagnetic"}, "notes_on_the_results": {"notes": ["The spins were started in the crystal's antiferromagnetic order. The reference, germanium, is calculated with no moments allowed, so any shift includes what the moments themselves do."]}, "run_times": {"this_property": ["Our DFT code, r²SCAN DFPT permittivity and Born charges with their ground state (2 atoms, 9×9×9 k-mesh, 9×9×9 k-mesh for the density and further k-points of its own for the field's response): 6 s on 4 vCPUs (AMD EPYC).", "pydefect, image-charge correction: 3 s on 4 vCPUs (AMD EPYC).", "Its runs, timed or not, include those on its reference."]}}